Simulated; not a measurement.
{"title": "On CuCl₂(001), one Cu atom takes 2 THF", "sort": "ligand addition", "process": "A model of a step in thermal atomic layer etching. Materials and reagents are varied systematically, so this pair needn't be a known or workable etch.", "surface": "CuCl₂(001). The reacting atom is one of the top Cu atoms, chosen for its low coordination. It starts with 4 Cl as neighbours, of which no Cl is terminal.", "notation": "Each energy is that of its equation's right side less the left, so it's negative where energy is released. What isn't in square brackets is a gas. THF is tetrahydrofuran.", "series": [{"series": "On chlorides, heavier halides and chlorinated surfaces, a metal atom takes 2 THF", "what_changes": "the surface", "here": "CuCl₂(001)"}, {"series": "On CuCl₂(001), one Cu atom takes 2 of a neutral base", "what_changes": "the ligand", "here": "THF"}, {"series": "On CuCl₂(001), one Cu atom takes one THF after another", "what_changes": "their number", "here": 2}], "method": {"slab": "The slab was cut from the crystal, at r²SCAN+rVV10's lattice, as a stoichiometric and nonpolar one whose ending the learned potential PET-MAD chose. Both its sides were relaxed in r²SCAN+rVV10 before its lowest atoms were held. Its ions start in high spin, all parallel. The searches for lower electronic states keep that order, and no Hubbard U is used. For this record DFT relaxed all but the 30 held atoms of the slab's 90 (Cu₃₀Cl₆₀), in a periodic cell of 13.04 by 13.04 Å at 101° (1.67 nm²) that is 27.5 Å high.", "dft": "Plane-wave PAW DFT in our DFT code, with a cutoff of 570 eV (around which the plane waves fade out), the Γ point alone, Gaussian smearing of 0.02 eV and a dipole correction. Each gas is one molecule in a box, at the same cutoff. Structures were converged on r²SCAN+rVV10's own forces, to 0.03 eV/Å unless a doubt says otherwise, by our optimiser, in which a learned potential only chooses the next point. Each energy is then a single point with a search for lower electronic states, magnetic ones included. The values in HSE06-D3(BJ), rev-vdW-DF2 and RPBE are such single points on r²SCAN+rVV10's structures, and not those methods' own minima or saddles. RPBE has no dispersion term, so can put a state that dispersion binds, as it does a large adsorbed molecule, far too high.", "search": "Each changed surface was searched with the potential PET-MAD-S 1.6, learned from r²SCAN without spin, with D3(BJ) added, in 192 to 480 relaxations from random starts, short hot dynamics, ligands placed anew and hops of anions. The lowest forms were then annealed and ranked again by a second learned potential, for further starts. Only forms in which every ligand is whole and bonded to the reacting atom, and no other metal atom has moved by over 1.6 Å, were counted. Those counts include a deeper search, from new starts and with more moves of anions, for the surface with 2 THF on its Cu atom and the surface without its Cu atom and 2 Cl. The vacancy was also searched without the limit on moves, which gained 0.1 eV at most. Molecules' shapes and spins were searched with the learned potential OrbMol-v2. DFT relaxed the lowest one or few of each, and its own lowest is given. A lower form may exist.", "crystal": "The bulk crystal is CuCl₂ in the space group C2/m, relaxed in r²SCAN+rVV10, with a 7×7×4 mesh of k-points. It starts as a ferromagnet, and its largest moment in μB ends at 0.7 in HSE06-D3(BJ), 0.5 in RPBE, 0.5 in rev-vdW-DF2 and 0.6 in r²SCAN+rVV10."}, "known_errors": ["This sort of step hasn't been checked against measurements on surfaces.", "A search with twice the effort and another seed led DFT to a form of one of the changed surfaces over 0.1 eV lower in 11 of 46 repeated cases (by up to 1.33 eV). Those repeats were made without any deeper search. On halides, slabs with 1.5 to 2.1 times the atoms changed 12 cases' energies by 0.076 eV on average (2.1% of their mean size), and by at most 0.22. VASP, on the same structures and where it found the same total moments, changed 26 cases' energies by 0.035 eV on average (1.3% of their mean size), and by at most 0.18. A finer k-mesh changed 24 cases' energies by 0.007 eV on average (0.2% of their mean size), and by at most 0.08.", "With two or more ligands on the atom, one search alone can miss a far lower form. ", "Molecules and crystals passed our check of the changes between like cases, against measured or tabulated enthalpies, which include the vibrations that these energies lack. r²SCAN+rVV10's mean errors, with their shares of the enthalpies' mean size, were 0.17 eV (5%) for 19 sublimations of halides, 0.10 eV (9%) for 13 gaseous dimers and adducts, 0.31 eV (33%) for 9 gas reactions that each exchange two to four F for Cl (half of it from InF₃ alone) and 0.33 eV (35%) for 4 reactions that form gaseous acetylacetonates. In the first two groups its values mostly lie above the enthalpies. On r²SCAN+rVV10's structures the four shares were 4, 8, 50 and 52% in HSE06-D3(BJ); 11, 10, 39 and 46% in rev-vdW-DF2; 43, 42, 41 and 53% in RPBE; 4, 5, 35 and 24% in ωB97M-V.", "Energies are electronic ones, extrapolated to no smearing, with no zero-point, thermal or entropy terms and no spin–orbit coupling. They hold for this slab and coverage, and the slab's size wasn't varied for this case.", "These are differences between minima. No barrier was calculated, nor any decomposition of the ligands, and each gas is the one written molecule, though some would condense or form larger ones."], "values": [{"quantity": "energy to take up the last ligand", "definition": "[the surface with 1 THF on its Cu atom] + THF → [the surface with 2 THF on its Cu atom]", "eV": null, "withheld_because": ["The single point of the surface with 1 THF on its Cu atom, whose energy is the one used, lies 0.33 eV above the run that made its structure, so the two are probably in different electronic states."]}, {"quantity": "energy for the atom to leave with its ligands", "definition": "[the surface with 2 THF on its Cu atom] → [the surface without its Cu atom and 2 Cl] + CuCl₂(THF)₂", "eV": {"r²SCAN+rVV10": 2.38, "HSE06-D3(BJ)": 2.45, "rev-vdW-DF2": 2.36, "RPBE": -0.07}, "agreement": "The 3 methods with dispersion agree on the sign, and span 0.09 eV, or 4% of r²SCAN+rVV10's value. RPBE, without dispersion, has the opposite sign to r²SCAN+rVV10."}, {"quantity": "energy for the atom to leave as its plain halide", "definition": "[the starting surface] → [the surface without its Cu atom and 2 Cl] + CuCl₂", "eV": {"r²SCAN+rVV10": 3.57, "HSE06-D3(BJ)": 3.71, "rev-vdW-DF2": 2.79, "RPBE": 1.26}, "agreement": "The 3 methods with dispersion agree on the sign, and span 0.92 eV, or 26% of r²SCAN+rVV10's value. RPBE, without dispersion, has the same sign as r²SCAN+rVV10."}, {"quantity": "energy of the whole removal from this site", "definition": "[the starting surface] + 2 THF → [the surface without its Cu atom and 2 Cl] + CuCl₂(THF)₂", "eV": {"r²SCAN+rVV10": 1.87, "HSE06-D3(BJ)": 2.11, "rev-vdW-DF2": 1.57, "RPBE": 0.91}, "agreement": "The 3 methods with dispersion agree on the sign, and span 0.54 eV, or 29% of r²SCAN+rVV10's value. RPBE, without dispersion, has the same sign as r²SCAN+rVV10."}, {"quantity": "energy of the whole removal from the bulk crystal", "definition": "[one Cu atom's share of the bulk crystal] + 2 THF → CuCl₂(THF)₂", "eV": {"r²SCAN+rVV10": 0.32, "HSE06-D3(BJ)": 0.51, "rev-vdW-DF2": 0.35, "RPBE": 0.18}, "agreement": "The 3 methods with dispersion agree on the sign, and span 0.19 eV, or 59% of r²SCAN+rVV10's value. RPBE, without dispersion, has the same sign as r²SCAN+rVV10."}], "notes": ["In 5 of the slabs the program warned of a lower magnetic state than the order that is kept.", "In the search for the surface with 1 THF on its Cu atom, the learned potential met a form 0.46 eV below its own lowest, in which a ligand was no longer bonded to the reacting atom, and which DFT didn't calculate. That form was passed over, so the state may be metastable.", "In the search for the surface with 2 THF on its Cu atom, the learned potential met a form 0.68 eV below its own lowest, in which a ligand was no longer bonded to the reacting atom, and which DFT didn't calculate. That form was passed over, so the state may be metastable.", "With 2 THF, the Cu atom has moved 2.4 Å from its site, and is already partly removed.", "In RPBE and rev-vdW-DF2 a slab has next to no gap where r²SCAN+rVV10 gives it one, so those values are less sure.", "HSE06-D3(BJ)'s values are less sure, since the program warned of the surface with 2 THF on its Cu atom and the surface without its Cu atom and 2 Cl (changed order, lower energy magnetic state).", "rev-vdW-DF2's values are less sure, since the program warned of the starting surface, the surface with 1 THF on its Cu atom, the surface with 2 THF on its Cu atom, the surface without its Cu atom and 2 Cl and CuCl₂ (lower energy magnetic state, changed order, unconfirmed state, fractionally occupied shell).", "RPBE's values are less sure, since the program warned of the starting surface, the surface with 1 THF on its Cu atom, the surface with 2 THF on its Cu atom, the surface without its Cu atom and 2 Cl and CuCl₂ (lower energy magnetic state, changed order, changed orbitals)."], "states": {"about": "All of these are r²SCAN+rVV10's, unless a key names another method. An atom's number is its place in the cell, and a bonded neighbour is any atom within about 1.3 times the sum of the covalent radii. Atoms' moments are Hirshfeld's. A slab's gap and edges are those of the whole thin slab at its k-points, surface states and underside included, so they aren't the material's own. Where a molecule has no bound empty level, its LUMO is a state of its box. The dipole is the whole cell's, and is positive where its positive end is on top. Numbers differ from state to state. Positions are those of the reacting atom, its ligands and their bonded neighbours, or of the atoms around a vacancy, with the vacuum along +z.", "each": [{"state": "the starting surface", "formula": "Cu₃₀Cl₆₀", "bonded_neighbours_Å": {"Cu22": "Cl46 2.28, Cl54 2.28, Cl73 2.28, Cl81 2.28"}, "bonds_that_tie_it_to_the_surface_Å": {"Cu22": [2.28, 2.28, 2.28, 2.28]}, "bader_charges_e": {"Cu22": 1.01}, "moments_muB": {"cell": 30.0, "Cu22": 0.58, "sizes on the other Cu": "0.58 to 0.58"}, "gap_eV": {"r²SCAN+rVV10": 0.87, "HSE06-D3(BJ)": 2.53}, "band_edges_from_the_vacuum_eV": {"r²SCAN+rVV10": {"highest_filled": -7.12, "lowest_empty": -6.25}, "HSE06-D3(BJ)": {"highest_filled": -7.99, "lowest_empty": -5.46}}, "dipole_e_Å": 0.0, "positions_Å": "Cu22 5.84 7.99 13.11; Cl46 7.50 8.77 11.75; Cl54 5.40 6.21 11.75; Cl73 6.27 9.77 14.47; Cl81 4.18 7.21 14.47"}, {"state": "the surface with 1 THF on its Cu atom", "formula": "Cu₃₀C₄H₈OCl₆₀", "other_starts_relaxed_by_dft_lie_higher_by_eV": [0.0, 0.07], "bonded_neighbours_Å": {"Cu22": "O91 2.02, Cl73 2.26, Cl55 2.32, Cl46 2.33, Cl81 2.45"}, "bonds_that_tie_it_to_the_surface_Å": {"Cu22": [2.26, 2.32, 2.33, 2.45]}, "ligands'_bonds_to_metal_atoms_Å": ["THF: O91–Cu22 2.02"], "rise_from_its_starting_place_Å": 1.44, "bader_charges_e": {"Cu22": 1.07, "O91": -1.05, "sum over the ligands": 0.13}, "moments_muB": {"cell": 30.0, "Cu22": 0.61, "sizes on the other Cu": "0.57 to 0.60"}, "gap_eV": {"r²SCAN+rVV10": 0.59, "HSE06-D3(BJ)": 2.28}, "dipole_e_Å": 1.06}, {"state": "the surface with 2 THF on its Cu atom", "formula": "Cu₃₀C₈H₁₆O₂Cl₆₀", "other_starts_relaxed_by_dft_lie_higher_by_eV": [0.01, 0.01, 0.01], "bonded_neighbours_Å": {"Cu22": "O104 2.00, O91 2.08, Cl81 2.27, Cl73 2.29, Cl55 2.43"}, "bonds_that_tie_it_to_the_surface_Å": {"Cu22": [2.27, 2.29, 2.43]}, "ligands'_bonds_to_metal_atoms_Å": ["THF: O91–Cu22 2.08", "THF: O104–Cu22 2.00"], "rise_from_its_starting_place_Å": 2.35, "bader_charges_e": {"Cu22": 1.11, "O91": -1.06, "O104": -1.08, "sum over the ligands": 0.2}, "moments_muB": {"cell": 30.0, "Cu22": 0.63, "sizes on the other Cu": "0.57 to 0.60"}, "gap_eV": {"r²SCAN+rVV10": 0.34, "HSE06-D3(BJ)": 2.04}, "band_edges_from_the_vacuum_eV": {"r²SCAN+rVV10": {"highest_filled": -5.16, "lowest_empty": -4.82}, "HSE06-D3(BJ)": {"highest_filled": -5.98, "lowest_empty": -3.94}}, "dipole_e_Å": 1.81, "positions_Å": "Cu22 6.11 7.89 15.45; Cl55 7.71 6.35 14.46; Cl73 6.12 9.99 14.55; Cl81 4.18 7.35 14.38; O91 5.22 7.15 17.18; C92 4.12 8.02 17.62; C93 2.91 7.12 17.72; C94 3.52 5.78 18.10; C95 4.77 5.75 17.25; H96 4.42 8.43 18.59; H97 4.01 8.83 16.90; H98 2.19 7.49 18.46; H99 2.41 7.05 16.75; H100 3.77 5.75 19.17; H101 2.87 4.93 17.87; H102 5.60 5.18 17.66; H103 4.56 5.41 16.24; O104 7.63 8.41 16.65; C105 7.79 9.72 17.27; C106 8.91 9.52 18.27; C107 8.69 8.08 18.73; C108 8.34 7.39 17.42; H109 8.01 10.43 16.48; H110 6.84 9.99 17.75; H111 9.87 9.62 17.77; H112 8.86 10.25 19.08; H113 9.56 7.63 19.20; H114 7.85 8.02 19.43; H115 9.22 7.11 16.85; H116 7.68 6.53 17.53"}, {"state": "THF", "formula": "C₄H₈O", "bader_charges_e": {"O1": -1.09}}, {"state": "the surface without its Cu atom and 2 Cl", "formula": "Cu₂₉Cl₅₈", "other_starts_relaxed_by_dft_lie_higher_by_eV": [0.18, 0.59], "bonded_neighbours_Å": {"Cl53": "Cu24 2.13, Cu10 2.65", "Cl45": "Cu18 2.13, Cu6 2.65", "Cu24": "Cl53 2.13, Cl84 2.23, Cl61 2.26, Cl81 2.55", "Cu18": "Cl45 2.13, Cl69 2.23, Cl39 2.26, Cl70 2.55", "Cu10": "Cl54 2.27, Cl51 2.28, Cl62 2.29, Cl59 2.32, Cl53 2.65", "Cu6": "Cl54 2.27, Cl51 2.28, Cl46 2.29, Cl43 2.32, Cl45 2.65"}, "moments_muB": {"cell": 29.0, "sizes on the other Cu": "0.57 to 0.59"}, "gap_eV": {"r²SCAN+rVV10": 0.5, "HSE06-D3(BJ)": 2.05}, "dipole_e_Å": 0.07, "positions_Å": "Cu6 9.26 7.32 13.03; Cu10 7.19 4.78 13.03; Cu18 7.91 10.75 12.78; Cu24 3.55 5.42 12.78; Cl45 7.45 8.87 11.88; Cl53 5.30 6.25 11.88"}, {"state": "CuCl₂(THF)₂", "formula": "CuC₈H₁₆O₂Cl₂", "other_starts_relaxed_by_dft_lie_higher_by_eV": [0.09], "bonded_neighbours_Å": {"Cu1": "O17 2.03, O4 2.03, Cl2 2.18, Cl3 2.18"}, "bader_charges_e": {"Cu1": 1.08, "Cl2": -0.64, "Cl3": -0.64, "O4": -1.07, "O17": -1.07}, "moments_muB": {"molecule": 1.0, "Cu1": 0.63}, "homo_lumo_gap_eV": {"r²SCAN+rVV10": 1.49, "HSE06-D3(BJ)": 3.39}, "positions_Å": "Cu1 10.44 8.90 9.10; Cl2 9.33 9.64 10.82; Cl3 11.02 7.32 7.72; O4 9.30 9.84 7.71; C5 8.71 11.14 8.02; C6 7.23 10.87 8.33; C7 7.02 9.39 7.93; C8 8.23 9.09 7.08; H9 8.84 11.76 7.13; H10 9.27 11.55 8.85; H11 7.02 11.02 9.39; H12 6.59 11.54 7.75; H13 7.03 8.76 8.82; H14 6.09 9.23 7.39; H15 8.13 9.46 6.06; H16 8.55 8.05 7.05; O17 12.22 8.97 10.08; C18 12.34 8.23 11.32; C19 12.91 6.89 10.89; C20 13.87 7.27 9.74; C21 13.45 8.70 9.36; H22 11.35 8.20 11.78; H23 13.02 8.79 11.97; H24 13.42 6.38 11.71; H25 12.11 6.25 10.52; H26 14.91 7.26 10.06; H27 13.75 6.60 8.90; H28 14.17 9.45 9.69; H29 13.23 8.83 8.30"}, {"state": "CuCl₂", "formula": "CuCl₂", "bonded_neighbours_Å": {"Cu1": "Cl2 2.03, Cl3 2.03"}, "bader_charges_e": {"Cu1": 0.87, "Cl3": -0.43}, "moments_muB": {"molecule": 1.0, "Cu1": 0.49, "Cl2": 0.26, "Cl3": 0.26}}]}, "run_times": ["r²SCAN+rVV10 relaxation in our DFT code, with the learned potential PET-MAD choosing the steps, 15 runs (87 to 116 atoms): 189 to 2,609 s each on 16 vCPUs (AMD EPYC, Intel Xeon).", "r²SCAN+rVV10 single point in our DFT code, with a search for lower electronic states, 15 runs (87 to 116 atoms): 120 to 669 s each on 16 vCPUs (AMD EPYC, Intel Xeon).", "search for low forms with the learned potential PET-MAD and D3(BJ), 7 runs (87 to 116 atoms): 1,309 to 2,375 s each on 16 vCPUs (AMD EPYC).", "search for low forms with the learned potential PET-MAD and D3(BJ) (90 atoms): 885 s on 32 vCPUs (Intel Xeon).", "rev-vdW-DF2 single point in our DFT code, with a search for lower electronic states, 5 runs (87 to 116 atoms): 92 to 906 s each on 16 vCPUs (AMD EPYC).", "RPBE single point in our DFT code, with a search for lower electronic states, 5 runs (87 to 116 atoms): 75 to 804 s each on 16 vCPUs (AMD EPYC, Intel Xeon).", "HSE06-D3(BJ) single point in our DFT code, with a search for lower electronic states, 3 runs (87 to 90 atoms): 19 to 24 s each on one H200.", "anneals by molecular dynamics, and relaxations with a learned potential, and not DFT, 4 runs (87 to 116 atoms): 73 to 106 s each on one shared H100.", "HSE06-D3(BJ) single point in our DFT code, with a search for lower electronic states (103 atoms): 868 s on 16 vCPUs (AMD EPYC).", "HSE06-D3(BJ) single point in our DFT code, with a search for lower electronic states (116 atoms): 50 s on one H100.", "search for a molecule's low forms with the learned potential OrbMol-v2, 3 runs (3 to 29 atoms): 11 to 110 s each on 8 vCPUs (AMD EPYC).", "r²SCAN+rVV10 relaxation of a molecule in our DFT code, with the learned potential OrbMol-v2 choosing the steps, 4 runs (3 to 29 atoms): 16 to 318 s each on 16 vCPUs (AMD EPYC, Intel Xeon).", "r²SCAN+rVV10 single point of a molecule in our DFT code, with a search for lower electronic states, 2 runs (3 to 13 atoms): 41 to 78 s each on 8 vCPUs (AMD EPYC).", "rev-vdW-DF2 single point of a molecule in our DFT code, with a search for lower electronic states, 2 runs (3 to 13 atoms): 26 to 66 s each on 8 vCPUs (AMD EPYC).", "RPBE single point of a molecule in our DFT code, with a search for lower electronic states, 2 runs (3 to 13 atoms): 13 to 74 s each on 8 vCPUs (AMD EPYC).", "HSE06-D3(BJ) single point of a molecule in our DFT code, with a search for lower electronic states (13 atoms): 38 s on 8 vCPUs (AMD EPYC).", "a run of our DFT code that needed more memory (13 atoms): 41 s on 8 vCPUs (AMD EPYC).", "ωB97M-V single point of a molecule in our DFT code, with a search for lower electronic states, 2 runs (3 to 13 atoms): 18 to 19 s each on one H200.", "r²SCAN+rVV10 single point of a molecule in our DFT code, with a search for lower electronic states, 2 runs (29 atoms): 107 to 236 s each on 16 vCPUs (AMD EPYC, Intel Xeon).", "rev-vdW-DF2 single point of a molecule in our DFT code, with a search for lower electronic states (29 atoms): 297 s on 16 vCPUs (Intel Xeon).", "RPBE single point of a molecule in our DFT code, with a search for lower electronic states (29 atoms): 88 s on 16 vCPUs (Intel Xeon).", "HSE06-D3(BJ) single point of a molecule in our DFT code, with a search for lower electronic states (29 atoms): 15 s on one H100.", "ωB97M-V single point of a molecule in our DFT code, with a search for lower electronic states (29 atoms): 26 s on one H100.", "HSE06-D3(BJ) single point of a molecule in our DFT code, with a search for lower electronic states (3 atoms): 17 s on one H200.", "r²SCAN+rVV10 single point of the bulk crystal in our DFT code, with a search for lower electronic states (3 atoms): 8 s on 16 vCPUs (AMD EPYC).", "rev-vdW-DF2 single point of the bulk crystal in our DFT code, with a search for lower electronic states (3 atoms): 7 s on 16 vCPUs (AMD EPYC).", "RPBE single point of the bulk crystal in our DFT code, with a search for lower electronic states (3 atoms): 7 s on 16 vCPUs (AMD EPYC).", "HSE06-D3(BJ) single point of the bulk crystal in our DFT code, with a search for lower electronic states (3 atoms): 12 s on one H100."]}